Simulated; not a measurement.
{"formula": "Ta2NbFe3", "space_group": "P4/mmm", "property": "orbital make-up of the electronic states", "method": {"name": "r²SCAN, with Löwdin's projections of the states", "program": "our DFT code", "known_error": "In our tests on 61 crystals, our DFT code and VASP agreed within 0.05 eV on a centre and 1 point on a share nine times in ten, but another choice of orbitals often changes a share by 10 to 60% of itself, and typically moves a centre by 0.1 eV, or by 0.3 for an early metal's d and 0.7 for a metal's p."}, "notes": ["Our DFT code projects the states on free atoms' orbitals, made orthogonal by Löwdin's method, and our own script averages over energy, so counts and shares are approximate.", "A shell's centre is the mean energy of the middle 80% of its filled states, over all its element's atoms, and its marks are the means around their 10% and 90% points. Its count includes its share of the bonds, so a formally empty shell has one too.", "Energies are from the Fermi level, and states are counted down to −12 eV, or −17 for Ta 5d and Nb 4d. A shell may have gaps between its marks, so its centre is a mean and needn't be a level. Weight in a distant band can pull a mark far out, and the centre too.", "Densities of states are of both spins, and are converged to about 5%, except beside narrow peaks and in dips. Those at the Fermi level are averaged over about 0.1 eV, so beside a steep edge they take in its tail.", "The rest of the states lies in shells that aren't named, such as most elements' outer s, or in no orbital, as between the atoms. Most metals' empty p shells aren't projected on, so their neighbours' counts and shares take in part of that weight.", "These states are calculated without spin–orbit coupling, which would split Ta 5d.", "The remaining notes are on the crystal's structure and ground state.", "r²SCAN puts the magnetic metals Cr, Fe and Co too low in energy beside many of their compounds, so one that has been made can seem unstable, most of all where that element is among its competing phases.", "r²SCAN can give a metal moments that are too large, or that the real one lacks, and can choose the wrong order."], "values": {"filled_shells": {"Ta 5d": {"electrons_per_atom": 4.0, "centre_eV": -2.81, "lower_mark_eV": -4.7, "upper_mark_eV": -0.8}, "Nb 4d": {"electrons_per_atom": 4.3, "centre_eV": -2.58, "lower_mark_eV": -4.5, "upper_mark_eV": -0.6}, "Fe 3d": {"electrons_per_atom": 6.8, "centre_eV": -2.17, "lower_mark_eV": -3.9, "upper_mark_eV": -0.7}}, "states_at_the_fermi_level_per_eV_per_atom": 0.67, "mean_states_per_eV_per_atom_in_ranges_from_the_fermi_level": {"−1.5 to 0 eV": 1.05, "−0.3 to 0 eV": 0.77, "0 to 0.3 eV": 0.69, "0 to 1.5 eV": 0.77}, "shares_at_the_fermi_level_percent": {"Fe 3d": 36, "Ta 5d": 29, "Nb 4d": 20, "the rest": 15}, "states_at_the_fermi_level_per_eV_per_atom_of_its_element": {"Ta 5d": 0.59, "Nb 4d": 0.79, "Fe 3d": 0.49}}, "structure": {"cell": {"a": 3.066, "c": 9.208}, "sites": [["Ta", "2g", 0, 0, 0.3337], ["Nb", "1a", 0, 0, 0], ["Fe", "1d", 0.5, 0.5, 0.5], ["Fe", "2h", 0.5, 0.5, 0.1696]], "relaxed_in": "r²SCAN", "starting_structure": "a calculated one from the Alexandria database"}, "ground_state": {"method": "r²SCAN", "program": "our DFT code", "energy_above_hull_meV_per_atom": 63, "magnetic_order": "ferromagnetic"}, "notes_on_the_results": {"notes": ["Within 1.5 eV of the Fermi level the density of states, per eV and atom and averaged over about 0.1 eV, is highest (1.42) at −1.05 eV. Within 1.5 eV of the Fermi level it is lowest (0.61) at +0.85 eV."]}, "run_times": {"this_property": ["Our DFT code, r²SCAN single point with density of states (6 atoms, 576 k-points, 3,087-point k-mesh for the density of states, spin-polarised): 24 s on 16 vCPUs (AMD EPYC)."]}}